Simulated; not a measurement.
{"formula": "K2UAs2O9", "space_group": "Pmmn", "property": "refractive index and optical absorption", "method": {"name": "r²SCAN by independent particles, moved to HSE06's gap, without excitons, local fields, phonons or spin–orbit coupling", "program": "dft", "known_error": "In our tests on 54 crystals with direct gaps over 1.2 eV, it missed the refractive index measured below the gap by 3% on average, while Abbe numbers were about a quarter too high, and absorption near the edge was often only half the measured."}, "notes": ["The onsets share the error of HSE06's gap.", "Coordinates of k are in the reciprocal axes of the conventional cell.", "The remaining notes are on the crystal's structure and ground state.", "Where empty 5f levels set the gap, that in r²SCAN can be far narrower than a hybrid functional's, and we haven't tested it against measurement.", "With spin–orbit coupling a gap in r²SCAN is usually too narrow, so it needn't be nearer the real one than the gap without."], "caution": "Some of these results are doubtful; see the notes after them.", "structure": {"origin_choice": 2, "cell": {"a": 12.572, "b": 13.381, "c": 5.586}, "sites": [["K", "4e", 0.25, 0.0836, 0.4924], ["K", "4f", 0.5804, 0.25, 0.4787], ["U", "4c", 0, 0, 0], ["As", "4e", 0.25, 0.631, 0.0358], ["As", "4f", 0.1212, 0.25, 0.0095], ["O", "2a", 0.25, 0.25, 0.1422], ["O", "2b", 0.25, 0.75, 0.1765], ["O", "4e", 0.25, 0.6395, 0.7443], ["O", "4f", 0.1252, 0.25, 0.7168], ["O", "8g", 0.0647, 0.1497, 0.1435], ["O", "8g", 0.0731, 0.0181, 0.7284], ["O", "8g", 0.1418, 0.5799, 0.168]], "relaxed_in": "r²SCAN", "starting_structure": "a calculated one from the Materials Project"}, "values": {"refractive_index_at_long_wavelengths": 1.67, "electronic_permittivity": 2.8, "refractive_index_at_589_nm": 1.69, "refractive_index_at_589_nm_by_polarisation": {"along a": 1.69, "along b": 1.66, "along c": 1.73}, "birefringence_at_long_wavelengths": 0.07, "birefringence_at_589_nm": 0.068, "abbe_number": 47, "onset_of_direct_absorption_at_1_per_μm_eV": 4.98, "onset_above_band_gap_eV": 0.27, "onset_of_direct_absorption_at_10_per_μm_eV": 5.87, "direct_absorption_at_589_nm_per_μm": 0, "efficiency_of_an_ideal_solar_cell_0.5_μm_thick_by_direct_absorption_percent": 0.0}, "ground_state": {"method": "r²SCAN", "program": "dft", "energy_above_hull_meV_per_atom": 0, "magnetic_order": "none"}, "notes_on_the_results": {"notes": ["Every transition is moved up by 1.88 eV, which makes the least direct gap 4.71 eV, as in HSE06. That is also its band gap.", "The transition across r²SCAN's least direct gap, at the zone-boundary point k = (0, 0, 0.5), is forbidden or nearly so: its Kane energy 2|p|²/m is under 0.01 eV. No transition at that point up to 3.0 eV higher has a mean Kane energy of 1 eV.", "Some polarisation reaches 1 per μm at 4.95 eV, and at 5.63 eV all of them do, a spread of 0.68 eV. By axis, it is first reached at 4.95 eV along a, 4.98 eV along b and 5.63 eV along c.", "Up to 12 eV, the mean ε₂, smoothed by 0.1 eV, has peaks of 1.2 at 6.1 eV, 2.3 at 8.7 eV, 2.6 at 9.6 eV and 2.6 at 11.3 eV.", "With an empty 5f shell, the real absorption can begin far under HSE06's gap. UO₃'s begins about 1 eV under it (Wei et al., Chem. Sci. 16, 6744, 2025), and uranyl salts absorb from 2.5 eV (Skrodzki et al., Sci. Rep. 8, 11629, 2018), though our HSE06 gives UO₂F₂ a gap of 5.0 eV. If p, d or f levels of uranium form a band edge, spin–orbit coupling mixes them, which can brighten a weak or forbidden transition, though not one that parity forbids, and can shrink the spread between polarisations. r²SCAN misplaces the f levels of uranium, so the transitions from or to them are unreliable.", "Spin–orbit coupling, which is left out, narrows the least direct gap by 0.27 eV, and may move the onsets by as much.", "A uranyl group also absorbs light from about 2.5 eV (Skrodzki et al., 2018, Sci. Rep. 8, 11629), by an excitation within the group, which a band gap leaves out.", "The remaining notes are on the crystal's structure and ground state.", "The ground state's band edges weren't searched for again with spin–orbit coupling, so its gap with that may be too wide."]}, "run_times": {"this_property": ["HSE06 single point with band energies (56 atoms, 6 k-points, bands at 6 k-points): 4.9 min on 32 vCPUs (Intel Xeon).", "r²SCAN single point with independent-particle optics (56 atoms, 24 k-points, 12-point k-mesh for the optics, 469 bands, k·p interpolation between the k-points): 80 s on 16 vCPUs (AMD EPYC).", "r²SCAN single point with independent-particle optics (56 atoms, 24 k-points, 1 k-point for the optics, 141 empty bands): 69 s on 16 vCPUs (Intel Xeon).", "Together these used 3.3 vCPU-hours."]}}